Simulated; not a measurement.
{"formula": "Pb2SnF8", "space_group": "C2/m", "property": "spin–orbit splittings at the band edges", "method": {"name": "r²SCAN with spin–orbit coupling", "program": "dft", "known_error": "In our tests on 11 semiconductors with no atom heavier than tellurium, r²SCAN's split-off energies were typically 5% under the measured ones (in Carrier and Wei, arXiv:cond-mat/0403409), while its gaps are usually too narrow, and its spin splittings have had only one test against measurement (Sakano et al., arXiv:1205.3005)."}, "notes": ["The bands, and so the gap, were made self-consistent with spin–orbit coupling, with no atom moved.", "The crystal has an inversion, which with time reversal keeps every level twofold, so no band's spins are split.", "Coordinates of k are in the reciprocal axes of the conventional cell.", "The remaining notes are on the crystal's structure and ground state.", "Without spin–orbit coupling, the gap in r²SCAN of a halide of Tl or Pb is typically about 10% too narrow.", "With spin–orbit coupling a gap in r²SCAN is usually too narrow, so it needn't be nearer the real one than the gap without."], "values": {"r²SCAN_gap_without_the_coupling_eV": 4.59, "r²SCAN_gap_with_the_coupling_eV": 4.43, "valence_top_at": "zone-boundary point k = (0.5, 0.5, −0.5)", "conduction_bottom_at": "near k = (0, 0.58, 0)", "valence_spin_splitting_meV": 0, "valence_spin_splitting_coefficient_α_eV_Å": 0, "conduction_spin_splitting_meV": 0, "conduction_spin_splitting_coefficient_α_eV_Å": 0}, "structure": {"cell": {"a": 10.485, "b": 7.709, "c": 4.792, "beta": 108.77}, "sites": [["Pb", "4i", 0.3437, 0, 0.6556], ["Sn", "2a", 0, 0, 0], ["F", "4i", 0.1199, 0, 0.7632], ["F", "4i", 0.4184, 0, 0.1841], ["F", "8j", 0.1187, 0.1814, 0.2495]], "relaxed_in": "r²SCAN", "starting_structure": "a calculated one from the Alexandria database"}, "ground_state": {"method": "r²SCAN", "program": "dft", "energy_above_hull_meV_per_atom": 0, "magnetic_order": "none"}, "notes_on_the_results": {"notes": ["Without the coupling, neither edge is a threefold level that lies clear of the other bands, so no split-off energy is given."]}, "run_times": {"this_property": ["r²SCAN+SOC single point with band energies (11 atoms, 60 k-points, with a search for the band edges over many further k-points): 11 s on 16 vCPUs (Intel Xeon)."]}}